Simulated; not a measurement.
{"formula": "Ca8AsP3I4", "space_group": "R-3m", "property": "point defect", "of": {"defect": "Mn on Ca's site", "site": ["Ca", "18h", 0.1648, 0.8352, 0.6026]}, "method": {"name": "DD-RSH-CAM supercell at one k-point, with the atoms held where r²SCAN+rVV10 left them after a search in PBEsol, and corrected for its size", "program": "VASP 6.6.1, with our DFT code for the band gap and the permittivities, and pydefect 0.10.1 for the correction", "known_error": "Only four levels of V to Ni in semiconductors were checked, which were 0.5 eV from measured ones on average and up to 1.2."}, "notes": ["Charges from +3 to −1 were calculated, in a supercell of 64 atoms whose images lie 12.4 Å apart. There, at one mean-value k-point, away from Γ, VASP relaxed 29 defect structures with PBEsol, and then, with r²SCAN+rVV10, the best at each charge that the defect held. A relaxation stops, often at its first step in the second functional, once it is predicted to gain under 4 meV more in the first or 8 meV in the second, and that gain is counted. One that runs out of steps may have up to 50 meV left. The size correction (after Kumagai and Oba) uses a static permittivity of 9.9 to 11.7 by axis. Of two sites it is on the one that is lowest at a charge of +3, by 0.00 eV in PBEsol. Its other charges were started only there, and on another site its levels may differ.", "Where Mn has a partly filled d or f shell, its levels are less sure, since its structures and spins come from semilocal functionals, and a hybrid too can misplace such a shell.", "Only the nearest neighbours are listed, so longer bonds may be left out.", "The remaining notes are on the crystal's structure and ground state.", "The gap in r²SCAN+rVV10 is typically 20 to 30% too narrow, by our tests."], "caution": "Some of these results are doubtful; see the notes after them.", "structure": {"cell": {"a": 8.6, "c": 22.118}, "sites": [["Ca", "6c", 0, 0, 0.2697], ["Ca", "18h", 0.1648, 0.8352, 0.6026], ["As", "3a", 0, 0, 0], ["P", "9e", 0.5, 0, 0], ["I", "3b", 0, 0, 0.5], ["I", "9d", 0.5, 0, 0.5]], "relaxed_in": "r²SCAN+rVV10", "starting_structure": "a calculated one from the Alexandria database"}, "values": {"host_band_gap_eV": 2.75, "stable_charges": [1, 0], "transition_levels": [{"charges": "+1/0", "above_valence_band_eV": 0.08, "below_conduction_band_eV": 2.67}]}, "ground_state": {"method": "r²SCAN+rVV10", "program": "our DFT code", "energy_above_hull_meV_per_atom": 1, "magnetic_order": "none"}, "notes_on_the_results": {"notes": ["VASP then ran DD-RSH-CAM on five of the defect's structures and on the perfect cell, with the atoms held. Those are the states that were stable in r²SCAN or might become so, with any other spin that lay lowest in PBEsol but that neither of the two could hold, and the hybrid hasn't tested any other charge. The valence-band top is the perfect cell's highest level, moved by r²SCAN's step from its k-point to the true top, and the gap of 2.7 eV is DD-RSH-CAM's by our DFT code. These values leave out spin–orbit coupling, which narrows the ground state's gap by 0.06 eV. DD-RSH-CAM's share of exact exchange falls from 100% at short range to 18% at long range, which is the inverse of the crystal's electronic permittivity, and is half way between at 0.4 Å.", "As the Fermi level rises through the gap, the defect's charge goes from +1 to 0. (+1/0) lies 0.08 eV above the valence-band top and 2.67 eV below the conduction-band bottom. No negative state was found to be stable in the gap (though the crossing (0/−1) lies only 0.28 eV inside the conduction band).", "Counting from the valence-band top, the study from r²SCAN+rVV10's energies, in HSE06's gap of 2.3 eV, has (+1/0) at 0.34 eV. That puts (+1/0) 1.93 eV below HSE06's conduction-band bottom.", "At a charge of +1, with four unpaired electrons and 90% of the atoms' spin on one Mn, it has 2 P at 2.35 Å and 1 As at 2.47 Å, where Ca had 2 P at 2.85 Å, 1 As at 2.88 Å and 3 I at 3.34 to 3.37 Å (of which 3 I are now 3.96 to 4.10 Å away), and lies 0.9 Å off the site. At a charge of 0, with five unpaired electrons and 98% of the atoms' spin on one Mn, it has 2 P at 2.44 Å and 1 As at 2.55 Å, where Ca had 2 P at 2.85 Å, 1 As at 2.88 Å and 3 I at 3.34 to 3.37 Å (of which 3 I are now 3.94 to 4.04 Å away), and lies 0.8 Å off the site.", "In DD-RSH-CAM some of the charge is in a band at a charge of +3, so that state is left out.", "At a charge of +2, DD-RSH-CAM leaves a force of 1.2 eV/Å, net of any in the perfect cell, on an atom of a localised state that misses being stable by 0.31 eV, so that state might gain up to some tenths of an eV by relaxing.", "The level (+1/0) lies so near the valence-band top that the charge +1 may not be stable."]}, "run_times": {"this_property": ["Our DFT code, r²SCAN DFPT permittivity and Born charges with their ground state (16 atoms, 50 k-points, further k-points of its own for the field's response): 37 s on 16 vCPUs (Intel Xeon).", "Our DFT code, RPA@r²SCAN dielectric matrix at one q-point with its ground state (16 atoms, 1 k-point, 1,970 empty bands, 150 eV screening cutoff): 48 s on 16 vCPUs (Intel Xeon).", "Our DFT code, DD-RSH-CAM single point (16 atoms, 25 k-points): 58 s on 16 vCPUs (Intel Xeon).", "Our DFT code, r²SCAN single point, 2 runs (16 atoms): 11 s (25 k-points) and 24 s (108 k-points) on 4 vCPUs (Intel Xeon).", "Our DFT code, r²SCAN single point with band energies (16 atoms, 25 k-points, bands at 35 k-points): 10 s on 16 vCPUs (Intel Xeon).", "Our DFT code, r²SCAN single point with band energies, 2 runs (16 atoms): 10 s (25 k-points, bands at 3 k-points) and 22 s (50 k-points, bands at 4 k-points) on 4 vCPUs (Intel Xeon).", "Our DFT code, HSE06 single point (16 atoms, 25 k-points): 54 s on 16 vCPUs (Intel Xeon).", "Our DFT code, r²SCAN DFPT Γ-point phonons, permittivity and Born charges with their ground state (16 atoms, 50 k-points, further k-points of its own for the field's response): 1.8 min on 16 vCPUs (Intel Xeon).", "pydefect, finite-size charge corrections, 34 runs: 2 to 3 s each on 4 vCPUs, summing to 69 s.", "Its runs, timed or not, include those on the perfect crystal, and the semilocal search for the defect's structures."]}}